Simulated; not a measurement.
{"formula": "K2NaGaO3", "space_group": "Cmme", "property": "effective masses", "method": {"name": "r²SCAN without spin–orbit coupling or phonons, as the bare bands' conductivity masses, averaged over each edge's carriers at 300 K", "program": "The DFT code and BoltzTraP2 26.3.1", "known_error": "We have no test on bands as narrow as its holes', whose masses depend strongly on the functional, and whose real carriers often hop as small polarons, while in our tests the electrons' masses of 12 semiconductors were 8% off HSE06's."}, "notes": ["A carrier's mass is the harmonic mean over directions.", "The distance to the next band is the least at one k-point, among the states within 0.1 eV of the edge.", "Coordinates of k are in the reciprocal axes of the conventional cell.", "The remaining notes are on the crystal's structure and ground state.", "The gap in r²SCAN is typically 20 to 30% too narrow, by our tests."], "structure": {"cell": {"a": 6.112, "b": 10.986, "c": 6.635}, "sites": [["K", "4a", 0.25, 0, 0], ["K", "4g", 0, 0.25, 0.3442], ["Na", "4b", 0.25, 0, 0.5], ["Ga", "4g", 0, 0.25, 0.8333], ["O", "4e", 0.25, 0.25, 0], ["O", "8m", 0, 0.1081, 0.6885]], "relaxed_in": "r²SCAN", "starting_structure": "a calculated one, made by putting other elements into a structure from the Materials Project or the Crystallography Open Database and relaxing it with the learned potential PET-OMat"}, "values": {"electron_mass_mₑ": 0.39, "electron_masses_by_direction_mₑ": {"along a": 0.36, "along b": 0.4, "along c": 0.42}, "electron_density_of_states_mass_mₑ": 0.39, "effective_density_of_conduction_states_at_300_K_per_cm3": 6e+18, "conduction_bottom_at": "Γ", "distance_to_the_next_conduction_band_eV": 2.42, "hole_mass_mₑ": 4.7, "hole_masses_by_direction_mₑ": {"along a": 4.1, "along c": 4.9, "along b": 5.4}, "hole_density_of_states_mass_mₑ": 4.9, "effective_density_of_valence_states_at_300_K_per_cm3": 2.7e+20, "valence_top_at": "zone-boundary point k = (0, 1, 0.5)", "distance_to_the_next_valence_band_eV": 0.0}, "ground_state": {"method": "r²SCAN", "program": "dft", "energy_above_hull_meV_per_atom": 0, "magnetic_order": "none"}, "run_times": {"this_property": ["r²SCAN single point with band energies, 2 runs (14 atoms, 48 k-points): 23 s (bands at 41 k-points) and 27 s (bands at 52 k-points) on 4 vCPUs (Intel Xeon).", "r²SCAN single point with band energies, 4 runs (14 atoms, 48 k-points): from 8 s (bands at 194 k-points) to 20 s (bands at 269 k-points) on 16 vCPUs, summing to 46 s.", "BoltzTraP2, band interpolation and Boltzmann transport (14 atoms, 8 bands, 520 irreducible k-points): 16 s on 4 vCPUs (Intel Xeon).", "Together these used 17 vCPU-minutes."]}}